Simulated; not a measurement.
{"formula": "BaIn2(P2O7)2", "space_group": "C2/c", "property": "phonon spectrum", "method": {"name": "harmonic phonons by finite displacements in r²SCAN", "program": "The DFT code for the forces and phonopy 4.13 for the interpolation, with our own scripts for the force constants and sums", "known_error": "In our tests of r²SCAN on insulators without moments, the highest optical frequency at Γ, without any longitudinal shift, was typically 1.3% from the measured one (91 crystals) and the entropy at 298 K 1.2% (62), with nine in ten within about 6 and 4%, but one soft polar mode was 30% too low."}, "notes": ["The force constants are from frozen waves at 6 distinct wavevectors, on a superlattice that is at least 15 Å across.", "The LO–TO splitting is from Born charges and ε∞ found by perturbation theory with r²SCAN.", "The optical frequencies at Γ are without the shift of the longitudinal modes.", "The sums over the modes are given whether or not the crystal survives to each temperature, and leave out anharmonicity and thermal expansion.", "An instability between the calculated wavevectors could be missed, as could a weak one to a uniform strain.", "The Debye temperature is that of a Debye spectrum with the same mean frequency, and can lie far from the usual one, which rests on the sound waves.", "The dispersion's lines are in the reciprocal axes of the conventional cell, and run from Γ up to the wave that doubles the primitive cell. A point with * is interpolated, which is least sure for the lowest branches, and can make a real mode imaginary. At ζ = 0 the longitudinal modes have their shift for that direction. Only the lowest and the highest modes are listed, and … stands for the rest.", "Wavevectors q are in the reciprocal axes of the conventional cell.", "The remaining notes are on the crystal's structure and ground state.", "The gap in r²SCAN is typically 20 to 30% too narrow, by our tests."], "structure": {"cell": {"a": 10.946, "b": 10.685, "c": 9.914, "beta": 103.54}, "sites": [["Ba", "4c", 0.25, 0.25, 0], ["In", "4a", 0, 0, 0], ["In", "4e", 0, 0.4462, 0.25], ["P", "8f", 0.0559, 0.309, 0.5605], ["P", "8f", 0.2245, 0.0449, 0.3002], ["O", "8f", 0.0158, 0.1785, 0.5941], ["O", "8f", 0.0373, 0.402, 0.9017], ["O", "8f", 0.0683, 0.3198, 0.4129], ["O", "8f", 0.1347, 0.0863, 0.1666], ["O", "8f", 0.1637, 0.0143, 0.418], ["O", "8f", 0.187, 0.4386, 0.2143], ["O", "8f", 0.1905, 0.3301, 0.6639]], "relaxed_in": "r²SCAN", "starting_structure": "a calculated one from the Materials Project"}, "values": {"has_imaginary_modes": false, "highest_frequency_cm-1": 1243, "optical_frequencies_at_gamma_cm-1": [27, 42, 73, 76, 80, 82, 87, 93, 98, 100, 105, 107, 110, 119, 120, 126, 128, 135, 135, 139, 139, 140, 142, 153, 158, 162, 164, 164, 174, 175, 180, 185, 187, 187, 191, 191, 208, 214, 222, 235, 238, 252, 256, 257, 273, 282, 282, 288, 291, 294, 299, 327, 333, 337, 340, 356, 361, 370, 377, 397, 402, 402, 404, 416, 420, 422, 422, 488, 492, 495, 498, 500, 503, 511, 513, 527, 527, 532, 535, 562, 562, 566, 573, 581, 586, 586, 596, 602, 611, 614, 614, 735, 738, 744, 753, 929, 936, 941, 943, 1016, 1016, 1016, 1021, 1054, 1057, 1058, 1060, 1075, 1076, 1081, 1085, 1109, 1111, 1116, 1116, 1132, 1140, 1144, 1146, 1155, 1205, 1218, 1230], "highest_longitudinal_frequency_at_gamma_cm-1": 1243, "frequencies_at_zone_boundary_cm-1": {"q = (1, 0, 0)": [18, 44, 55, 67, 69, 74, 80, 85, 90, 95, 96, 100, 102, 105, 116, 116, 123, 131, 133, 134, 137, 139, 142, 145, 148, 154, 155, 156, 163, 168, 170, 171, 175, 178, 180, 182, 184, 191, 196, 199, 202, 213, 248, 248, 248, 251, 257, 262, 282, 287, 288, 297, 297, 301, 328, 332, 336, 343, 351, 356, 358, 370, 395, 398, 406, 409, 417, 423, 425, 429, 485, 492, 494, 498, 500, 501, 512, 519, 529, 533, 534, 534, 563, 565, 571, 571, 576, 588, 594, 594, 604, 606, 618, 633, 736, 738, 746, 746, 931, 943, 948, 956, 1014, 1016, 1022, 1024, 1047, 1054, 1063, 1063, 1076, 1081, 1090, 1109, 1114, 1114, 1116, 1120, 1129, 1136, 1149, 1164, 1184, 1192, 1218, 1224], "q = (1/2, 1/2, 1/2)": [34, 35, 60, 61, 70, 74, 76, 82, 85, 87, 90, 93, 102, 107, 111, 113, 119, 121, 123, 129, 134, 136, 146, 148, 149, 150, 157, 159, 163, 167, 168, 172, 174, 178, 181, 184, 188, 191, 195, 198, 205, 214, 243, 245, 251, 259, 260, 273, 282, 286, 290, 290, 295, 309, 326, 332, 338, 342, 347, 358, 374, 378, 398, 398, 401, 406, 420, 420, 420, 427, 490, 490, 496, 497, 500, 506, 507, 517, 526, 530, 535, 537, 564, 566, 567, 570, 580, 587, 591, 593, 606, 609, 614, 625, 738, 740, 744, 749, 933, 934, 943, 957, 1016, 1017, 1019, 1020, 1051, 1054, 1057, 1067, 1076, 1078, 1086, 1088, 1109, 1109, 1117, 1124, 1139, 1146, 1149, 1150, 1202, 1205, 1212, 1232], "q = (1/2, 1/2, 0)": [34, 35, 56, 62, 67, 68, 80, 81, 81, 84, 86, 87, 96, 104, 106, 111, 117, 121, 126, 131, 134, 135, 136, 150, 154, 156, 157, 160, 163, 163, 165, 173, 176, 180, 184, 184, 188, 191, 198, 200, 205, 217, 232, 242, 256, 259, 261, 276, 282, 284, 287, 295, 295, 306, 321, 333, 339, 347, 347, 360, 371, 383, 395, 401, 402, 410, 418, 420, 423, 424, 487, 491, 493, 499, 500, 504, 514, 515, 525, 529, 532, 536, 565, 566, 570, 571, 582, 582, 593, 595, 608, 610, 617, 621, 739, 741, 742, 751, 934, 938, 940, 961, 1015, 1016, 1019, 1021, 1052, 1053, 1060, 1068, 1072, 1080, 1082, 1093, 1104, 1117, 1117, 1129, 1137, 1142, 1145, 1161, 1189, 1198, 1208, 1236], "q = (1, 0, 1/2)": [37, 37, 69, 69, 78, 78, 85, 85, 89, 89, 94, 94, 100, 100, 117, 117, 122, 122, 136, 136, 141, 141, 148, 148, 151, 151, 158, 158, 168, 168, 171, 171, 176, 176, 179, 179, 184, 184, 197, 197, 205, 205, 248, 248, 252, 252, 270, 270, 277, 277, 290, 290, 300, 300, 328, 328, 341, 341, 353, 353, 364, 364, 400, 400, 404, 404, 422, 422, 425, 425, 487, 487, 497, 497, 504, 504, 514, 514, 530, 530, 534, 534, 565, 565, 571, 571, 584, 584, 591, 591, 605, 605, 626, 626, 737, 737, 746, 746, 938, 938, 948, 948, 1016, 1016, 1022, 1022, 1051, 1051, 1062, 1062, 1080, 1080, 1095, 1095, 1112, 1112, 1116, 1116, 1135, 1135, 1155, 1155, 1206, 1206, 1211, 1211], "q = (0, 0, 1/2)": [38, 38, 47, 47, 56, 56, 71, 71, 79, 79, 93, 93, 102, 102, 110, 110, 115, 115, 131, 131, 136, 136, 144, 144, 154, 154, 158, 158, 165, 165, 167, 167, 172, 172, 187, 187, 192, 192, 206, 206, 218, 218, 238, 238, 261, 261, 263, 263, 274, 274, 296, 296, 301, 301, 330, 330, 340, 340, 358, 358, 376, 376, 397, 397, 403, 403, 420, 420, 421, 421, 491, 491, 499, 499, 501, 501, 511, 511, 529, 529, 539, 539, 564, 564, 569, 569, 584, 584, 592, 592, 606, 606, 614, 614, 736, 736, 750, 750, 933, 933, 950, 950, 1016, 1016, 1019, 1019, 1057, 1057, 1059, 1059, 1076, 1076, 1083, 1083, 1107, 1107, 1121, 1121, 1142, 1142, 1143, 1143, 1209, 1209, 1234, 1234]}, "dispersion_cm-1": {"(ζ, 0, 0)": {"ζ = 0": [0, 0, 0, 27, 42, 73, 76, 80, 82, 87, 93, 98, 100, 105, 107, 110, 119, "…", 1155, 1181, 1205, 1218, 1230], "ζ = 1/2*": [21, 42, 47, 61, 68, 73, 75, 80, 83, 87, 87, 93, 95, 109, 110, "…", 1161, 1183, 1199, 1209, 1234], "ζ = 1": [18, 44, 55, 67, 69, 74, 80, 85, 90, 95, 96, 100, 102, 105, 116, "…", 1164, 1184, 1192, 1218, 1224]}, "(0, ζ, 0)": {"ζ = 0": [0, 0, 0, 27, 45, 73, 76, 82, 84, 87, 93, 100, 100, 105, 107, 110, 120, "…", 1153, 1184, 1205, 1218, 1230], "ζ = 1/2*": [32, 34, 38, 49, 65, 73, 77, 80, 89, 90, 92, 95, 97, 101, 109, "…", 1159, 1187, 1200, 1216, 1227], "ζ = 1": [18, 44, 55, 67, 69, 74, 80, 85, 90, 95, 96, 100, 102, 105, 116, "…", 1164, 1184, 1192, 1218, 1224]}, "(0, 0, ζ)": {"ζ = 0": [0, 0, 0, 38, 42, 74, 76, 80, 82, 87, 93, 98, 100, 105, 107, 110, 119, "…", 1155, 1205, 1218, 1230, 1236], "ζ = 1/4*": [23, 30, 34, 41, 47, 69, 71, 75, 78, 88, 91, 96, 102, 105, 109, "…", 1151, 1205, 1215, 1232, 1235], "ζ = 1/2": [38, 38, 47, 47, 56, 56, 71, 71, 79, 79, 93, 93, 102, 102, 110, 110, 115, 115, 131, 131, 136, 136, 144, 144, 154, 154, 158, 158, 165, 165, "…", 1121, 1121, 1142, 1142, 1143, 1143, 1209, 1209, 1234, 1234]}}, "density_of_states": {"bin_width_cm-1": 100, "percent_of_modes": [10, 21, 11, 8, 8, 12, 3, 3, 0, 3, 9, 7, 3]}, "mean_frequency_cm-1": 487, "mean_frequency_by_element_cm-1": {"Ba": 78, "In": 175, "P": 646, "O": 515}, "debye_temperature_of_the_mean_frequency_K": 934, "widest_gap_cm-1": 176, "branch_groups": [{"branches": 54, "range_cm-1": [0, 311], "kinetic_energy_percent": {"O": 56, "In": 21, "P": 12, "Ba": 11}}, {"branches": 8, "range_cm-1": [321, 383], "kinetic_energy_percent": {"O": 85, "P": 11}}, {"branches": 8, "range_cm-1": [395, 429], "kinetic_energy_percent": {"O": 93}}, {"branches": 12, "range_cm-1": [485, 544], "kinetic_energy_percent": {"O": 76, "P": 23}}, {"branches": 12, "range_cm-1": [562, 633], "kinetic_energy_percent": {"O": 72, "P": 26}}, {"branches": 4, "range_cm-1": [735, 753], "kinetic_energy_percent": {"P": 50, "O": 49}}, {"branches": 4, "range_cm-1": [929, 990], "kinetic_energy_percent": {"O": 77, "P": 23}}, {"branches": 4, "range_cm-1": [1014, 1025], "kinetic_energy_percent": {"O": 92}}, {"branches": 16, "range_cm-1": [1047, 1164], "kinetic_energy_percent": {"O": 66, "P": 34}}, {"branches": 4, "range_cm-1": [1178, 1243], "kinetic_energy_percent": {"O": 61, "P": 39}}], "zero_point_energy_meV_per_atom": 90.6, "vibrational_free_energy_meV_per_atom": {"50 K": 90, "100 K": 88, "200 K": 79, "298 K": 64, "600 K": -16, "1000 K": -172}, "vibrational_entropy_J_per_K_mol_atoms": {"50 K": 1.7, "100 K": 5.4, "200 K": 12.4, "298 K": 18.2, "600 K": 31.6, "1000 K": 43.1}, "isochoric_heat_capacity_J_per_K_mol_atoms": {"50 K": 3.3, "100 K": 7.4, "200 K": 12.9, "298 K": 16.3, "600 K": 21.5, "1000 K": 23.5}, "isochoric_specific_heat_at_298_K_J_per_g_K": 0.48, "mean_on_site_force_constant_N_per_m": {"Ba": 70, "In": 287, "P": 1027, "O": 364}, "rms_displacement_along_one_axis_at_298_K_Å": {"Ba": 0.141, "In": 0.074, "P": 0.076, "O": 0.104}, "rms_displacement_along_one_axis_at_0_K_Å": {"Ba": 0.046, "In": 0.034, "P": 0.041, "O": 0.06}, "rms_displacement_by_axis_at_298_K_Å": {"Ba": {"a": 0.085, "b": 0.118, "c": 0.199}, "In": {"a": 0.072, "b": 0.074, "c": 0.076}, "P": {"a": 0.071, "b": 0.079, "c": 0.078}, "O": {"a": 0.102, "b": 0.102, "c": 0.108}}}, "ground_state": {"method": "r²SCAN", "program": "dft", "energy_above_hull_meV_per_atom": 0, "magnetic_order": "none"}, "notes_on_the_results": {"notes": ["The zone's boundary is listed only where a wave doubles the cell. The softest mode there has 89% of its kinetic energy on Ba, and moves the atoms mostly along c. Ba moves furthest."]}, "run_times": {"this_property": ["r²SCAN single point, 299 runs: from 17 s (42 atoms, 32 k-points) to 78 s (84 atoms, 16 k-points) on 16 vCPUs, summing to 3.1 h.", "r²SCAN DFPT permittivity and Born charges with their ground state (42 atoms, 18 k-points, further k-points of its own for the field's response): 55 s on 16 vCPUs (AMD EPYC).", "phonopy, phonon spectrum and thermal properties from given force constants (42 atoms): 14 s on 4 vCPUs (AMD EPYC).", "phonopy, phonon density of states from given force constants (42 atoms): 6 s on 4 vCPUs (AMD EPYC).", "phonopy, phonon dispersion from given force constants (42 atoms): 3 s on 4 vCPUs (AMD EPYC).", "Together these used 50 vCPU-hours."]}}